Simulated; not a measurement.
{"formula": "FeIr3Al4", "space_group": "I4/mmm", "property": "optical response and colour of a metal", "method": {"name": "r²SCAN", "program": "dft", "known_error": "In our tests on 21 metals, its reflectance near 633 nm missed the measured one by 4 percentage points in the median, but by 19 to 28 in copper, TiN and AuAl₂, and in an earlier test by 38 in VN."}, "notes": ["The spectrum is that of independent particles, without local fields or spin–orbit coupling. The free electrons' damping isn't calculated, but taken as 0.1 eV. The transitions between bands are smeared by 0.1 eV, and their lifetimes, which would smooth peaks and dips, are left out.", "A reflectance is a flat surface's at normal incidence, and the colour is that of its mirror reflection in daylight. They and ε are means over polarisations. The film is free-standing and has that mean ε, and the sunlight is AM1.5G. The sphere is far smaller than the wavelength, and a value for a range is a mean over photon energy.", "The lowest plasmon is taken as the first energy at which ε₁ rises through zero with an ε₂ under 2, or under 5 if that zero is sharp. The strongest peak of energy loss can lie far higher. Over 8 eV ε₁ often grazes zero, so the plasmon can be many eV wide, and another zero could have counted. Its energy hasn't been tested against measurement.", "The remaining notes are on the crystal's structure and ground state.", "r²SCAN puts the magnetic metals Cr, Fe and Co too low in energy beside many of their compounds, so one that has been made can seem unstable, most of all where that element is among its competing phases."], "caution": "The crystal's structure or ground state is in some doubt; see the notes after the results.", "structure": {"cell": {"a": 4.18, "c": 11.846}, "sites": [["Fe", "2a", 0, 0, 0], ["Ir", "2b", 0, 0, 0.5], ["Ir", "4e", 0, 0, 0.2483], ["Al", "8g", 0, 0.5, 0.1203]], "relaxed_in": "r²SCAN", "starting_structure": "a guess, made by putting other elements into another crystal's structure, and relaxing or resizing it with learned potentials"}, "values": {"unscreened_plasma_energy_of_free_electrons_eV": 5.32, "least_unscreened_plasma_energy_over_polarisations_eV": 5.22, "polarisation_of_plasmon_and_onset": "none, as they are those of the mean ε", "lowest_plasmon_eV": 23.78, "interband_onset_eV": null, "reflectance_percent": {"450 nm": 39, "550 nm": 44, "633 nm": 44, "650 nm": 44}, "permittivity_at_633_nm": {"ε1": 5.1, "ε2": 14}, "interband_ε2": {"0.5 eV": 14, "0.75 eV": 7.4, "1 eV": 7.3, "1.25 eV": 8.8, "1.5 eV": 12, "2 eV": 14, "3 eV": 12, "5 eV": 7.4}, "colour_CIELAB": {"L*": 72, "a*": -2, "b*": 4, "C*": 5}, "sunlight_absorbed_by_an_opaque_piece_percent": 50, "daylight_through_a_10_nm_film_percent": 31, "width_of_hyperbolic_range_eV": 0.0, "absorption_of_a_small_sphere_in_water_um2_per_um3": {"400 to 700 nm": 15, "700 to 1350 nm": 9.2}, "mean_interband_ε2_from_800_to_2500_nm": 8.9}, "ground_state": {"method": "r²SCAN", "program": "dft", "energy_above_hull_meV_per_atom": 7, "magnetic_order": "none"}, "notes_on_the_results": {"notes": ["The free electrons' plasma energy is 5.32 eV (5.4 across c and 5.2 along c). The mean ε₁ first rises through zero at 1.25 eV, but with an ε₂ of 10 that is too damped to count as a plasmon. The lowest zero that is sharp, or has little loss, is the plasmon at 23.78 eV.", "Up to 8 eV, the mean ε₂ of the transitions between bands has local peaks of 14 at 2.2 eV and 10 at 7.4 eV. It is already over 1 at 0.3 eV, the lowest energy that is looked at, so no onset is given. A clear window, in which it stays under 1 just above the plasmon, is looked for only where the plasmon lies under 5 eV.", "Between 0.5 and 5 eV, a small sphere of it in water absorbs with its most prominent peak at 1.18 eV, where its cross-section for each volume is 13 μm² per μm³ and ε is −3.0 + 9.8i for the polarisation that absorbs most. By 5 eV that cross-section has risen further, to 51. The sphere's plasmon needs ε₁ near −3.5 and a small ε₂.", "The remaining notes are on the crystal's structure and ground state.", "Learned potentials relaxed some other structures of this formula and put them higher, and DFT didn't calculate them, so one may still be lower."]}, "run_times": {"this_property": ["r²SCAN single point with independent-particle optics (8 atoms, 576 k-points, 94 bands, k·p interpolation between the k-points): 64 s on 4 vCPUs (AMD EPYC)."]}}